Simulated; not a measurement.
{"formula": "MgFeO(PO4)", "space_group": "Cc", "property": "refractive index and optical absorption", "method": {"name": "r²SCAN+U by independent particles, moved to HSE06's gap, without excitons, local fields, phonons or spin–orbit coupling", "program": "dft", "known_error": "We have no test on magnets, and in our tests on 54 other crystals with direct gaps over 1.2 eV, it missed the refractive index measured below the gap by 3% on average."}, "notes": ["In a magnet one shift for all transitions is crude, and those within an ion's own shell, which colour many such crystals, are missing.", "The onsets share the error of HSE06's gap. In our tests on 44 magnetic insulators of 3d metals, HSE06 missed the measured gap, mostly an edge of absorption, by 0.7 eV on average, and was usually too wide.", "The remaining notes are on the crystal's structure and ground state.", "In our tests on oxides, the gap in r²SCAN with a U missed measured ones by 0.5 eV on average, and was about as often too wide as too narrow.", "r²SCAN+U can choose the wrong magnetic order, or give one to a crystal that really has none."], "structure": {"cell": {"a": 6.859, "b": 8.124, "c": 6.893, "beta": 113.28}, "sites": [["Mg", "4a", 0, 0.1796, 0], ["Fe", "4a", 0.0698, 0.4864, 0.8047], ["P", "4a", 0.0883, 0.1493, 0.5615], ["O", "4a", 0.0236, 0.2422, 0.7218], ["O", "4a", 0.0738, 0.411, 0.0643], ["O", "4a", 0.1851, 0.2727, 0.4552], ["O", "4a", 0.2375, 0.0049, 0.672], ["O", "4a", 0.3972, 0.4419, 0.8966]], "relaxed_in": "r²SCAN+U (U = 2.5 eV on Fe)", "starting_structure": "a calculated one from the Alexandria database"}, "values": {"refractive_index_at_long_wavelengths": 1.82, "electronic_permittivity": 3.31, "refractive_index_at_589_nm": 1.87, "refractive_index_at_589_nm_by_polarisation": {"perpendicular to the bc plane": 1.77, "along b": 1.81, "along c": 2.02}, "birefringence_at_long_wavelengths": 0.199, "birefringence_at_589_nm": 0.25, "abbe_number": 20, "onset_of_direct_absorption_at_1_per_μm_eV": 3.59, "onset_above_band_gap_eV": 0.02, "onset_of_direct_absorption_at_10_per_μm_eV": 3.89, "direct_absorption_at_589_nm_per_μm": 0, "efficiency_of_an_ideal_solar_cell_0.5_μm_thick_by_direct_absorption_percent": 0.7}, "ground_state": {"method": "r²SCAN+U", "program": "dft", "energy_above_hull_meV_per_atom": 67, "magnetic_order": "antiferromagnetic"}, "notes_on_the_results": {"notes": ["Every transition is moved up by 1.05 eV, which makes the least direct gap 3.57 eV, as in HSE06. That is also its band gap.", "The transition across r²SCAN+U's least direct gap is weak: its Kane energy 2|p|²/m is 0.02 eV, as a mean over polarisations. That is summed over the 2 transitions within about 0.03 eV of the lowest. The first transition at that point whose mean Kane energy is 1 eV or more lies 0.81 eV higher.", "The polarisations' onsets lie close together: their spread, from where one reaches 1 per μm to where all do, is 0.03 eV.", "Up to 11 eV, the mean ε₂, smoothed by 0.1 eV, has peaks of 1.9 at 4.0 eV, 2.9 at 4.5 eV, 2.0 at 5.3 eV and 1.7 at 6.5 eV."]}, "run_times": {"this_property": ["HSE06 single point with band energies (32 atoms, 3×3×3 k-mesh, bands at 10 k-points, spin-polarised): 4.1 min on 16 vCPUs (AMD EPYC).", "r²SCAN+U single point with independent-particle optics, 2 runs (32 atoms, 120 k-points, spin-polarised): 2.0 min (1 k-point for the optics, 67 empty bands) and 32 min (103 empty bands, k·p interpolation between the k-points) on 16 vCPUs (AMD EPYC).", "Together these used 10 vCPU-hours."]}}